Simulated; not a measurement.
{"formula": "C2H3O7PU", "space_group": "P2_1/c", "property": "lattice thermal conductivity", "of": {"temperature_K": 300}, "method": {"name": "the phonons' Boltzmann equation with three-phonon, four-phonon and isotope scattering, and wave-like tunnelling between branches, on forces from r²SCAN+rVV10", "program": "The DFT code, phono3py 4.13 and FourPhonon 1.3, with our own scripts for the force constants", "known_error": "In our tests near 300 K, some in PBEsol, crystals that were too anharmonic for this method or had imaginary modes came out at 0.3 to 4 times the measured value."}, "notes": ["Wavevectors q are in the reciprocal axes of the conventional cell.", "The vibrations are calculated without spin–orbit coupling, which can shift them with such heavy atoms.", "The remaining notes are on the crystal's structure and ground state.", "Where empty 5f levels set the gap, that in r²SCAN+rVV10 can be far narrower than a hybrid functional's, and we haven't tested it against measurement.", "With spin–orbit coupling a gap in r²SCAN+rVV10 is usually too narrow, so it needn't be nearer the real one than the gap without."], "caution": "Some of these results are doubtful; see the notes after them.", "structure": {"cell": {"a": 6.679, "b": 7.118, "c": 13.97, "beta": 103.78}, "sites": [["U", "4e", 0.1452, 0.1681, 0.2375], ["H", "4e", 0.1077, 0.6228, 0.0441], ["H", "4e", 0.3433, 0.4967, 0.0683], ["H", "4e", 0.5007, 0.6293, 0.4422], ["C", "4e", 0.2717, 0.6294, 0.0812], ["C", "4e", 0.3658, 0.7084, 0.539], ["P", "4e", 0.2924, 0.6674, 0.2105], ["O", "4e", 0.0535, 0.2036, 0.1092], ["O", "4e", 0.1552, 0.6651, 0.7247], ["O", "4e", 0.1877, 0.5017, 0.2508], ["O", "4e", 0.2258, 0.1392, 0.3668], ["O", "4e", 0.379, 0.5533, 0.5787], ["O", "4e", 0.4301, 0.7547, 0.9599], ["O", "4e", 0.4846, 0.1957, 0.2362]], "relaxed_in": "r²SCAN+rVV10", "starting_structure": "a measured one from the Crystallography Open Database"}, "values": {"conductivity_W_per_m_K": null}, "ground_state": {"method": "r²SCAN+rVV10", "program": "dft", "energy_above_hull_meV_per_atom": 128, "magnetic_order": "none"}, "notes_on_the_results": {"notes": ["The conductivity isn't settled, since the calculation gives its phonons a mean width of 12.9% of their frequencies, which is too wide for the method, whose limit is 8%. That width may be the method's error, since the crystal has stiff bonds, with phonons up to 3101 cm⁻¹, and where such bonds swing, as in a molecular ion, this method can overstate four-phonon scattering. Without four-phonon scattering, whose calculated rates are unsure once they are so high, the mean width would be 2.2%. The fitted force constants give no imaginary phonon.", "Much of the heat would pass by tunnelling between modes, which this method overestimates in a crystal of weakly bound layers, chains or molecules. The solution itself came to 1.00 W/(m K), as a mean over directions. That and the figures below may be far off, and count as no values. In our tests, crystals that were too anharmonic mostly came out at 0.4 to 0.9 times their measured conductivities, but CuI at 4 times. The force constants were fitted to the forces in 70 randomly displaced supercells, with Born charges found by perturbation theory with r²SCAN.", "By direction, the solution came to 1.16 W/(m K) along a, 1.16 along b and 0.76 along c, and its principal values are 0.66, 1.16 and 1.18. The lowest lies 13° from the normal to a and b. The lowest isn't settled, since much of it is tunnelling between modes, which this method overestimates across weakly bound layers or chains.", "The heat capacity is 1.94 MJ/(m³ K). In displacements as large as classical thermal motion's, the cubic forces are 15% of the harmonic ones. The strongest bonds set that figure, which says little of a loosely held atom. Over all the modes, most of which carry little heat, the phonons' widths are on average 12.9% of their frequencies, and would be 2.2% without four-phonon scattering. Four-phonon collisions make 47% of the scattering of those that carry the heat.", "Half of the heat is carried by phonons below 37 cm⁻¹, and nine tenths below 200, in a spectrum that reaches 3101 and whose widest gap runs from 1721 to 2874. Half is carried by free paths of over 9.9 nm, in modes that hold 0.79% of the heat capacity. Half is carried by phonons that are faster than 1.6 km/s, and half by those that live longer than 5.5 ps. These medians follow whichever modes still carry the heat, so more scattering can raise them.", "By frequency, in steps of 50 cm⁻¹ from zero, the shares of the heat are 67, 18, 3, 3, 1, 3, 1, 0, 0 and 1%, with 4% above 500. By branch, counted from the lowest at each wavevector, the first 6 carry 24, 21, 15, 6, 9 and 4%, and the other 162 together 22%.", "These are the 8 modes with the largest shares of the heat on this mesh of 75 wavevectors, each with its number of equivalent wavevectors, its frequency, speed and lifetime, and their joint share: branch 2 at q = (0, 1/5, 0), ×2, 22 cm⁻¹, 2.3 km/s, 14 ps, 5.1%; branch 2 at q = (0, 1/5, 1/3), ×4, 27 cm⁻¹, 2.1 km/s, 10 ps, 5.0%; branch 3 at q = (1/5, 1/5, 0), ×4, 43 cm⁻¹, 2.4 km/s, 5.6 ps, 3.7%; branch 2 at q = (1/5, 0, 0), ×2, 21 cm⁻¹, 2.0 km/s, 12 ps, 3.7%; branch 3 at q = (0, 0, 1/3), ×2, 20 cm⁻¹, 1.6 km/s, 21 ps, 3.4%; branch 1 at q = (0, 0, 1/3), ×2, 13 cm⁻¹, 1.4 km/s, 29 ps, 3.2%; branch 1 at q = (0, 1/5, 0), ×2, 14 cm⁻¹, 1.5 km/s, 20 ps, 3.2%; branch 1 at q = (1/5, 0, 0), ×2, 21 cm⁻¹, 1.9 km/s, 11 ps, 3.0%. The modes nearest Γ also stand for the longer waves that the mesh misses, so their shares, and those of the lowest frequencies, depend on the mesh. The four-phonon rates are sampled at random, so the lifetime and share of a mode that is scattered mostly that way can be far off.", "It would be 77% higher without four-phonon scattering, the same with one isotope of each element, and the same by relaxation times. Tunnelling between modes gives 53% of it, or 0.53 W/(m K), which is left out of the shares of the heat above. Our own correction for the longest sound waves, which phono3py's mesh samples poorly, gives 10% of the conductivity. In grains of 100 nm, whose walls scatter every phonon, it is 0.94 W/(m K), or 94% as much. That includes 0.53 W/(m K) of tunnelling, which was calculated again with the walls' scattering added to the modes' widths. Of the heat in those grains, tunnelling aside, half is carried below 43 cm⁻¹ and nine tenths below 254, and the lowest three branches carry 55%. Tunnelling isn't calculated again for the mean values without four-phonon scattering and with one isotope of each element, but is held at 0.53 W/(m K).", "By the fitted force constants, the lowest optical mode at Γ is 29 cm⁻¹, moving the atoms mostly along b, with 69% of its kinetic energy on U and 23% on O; and the lowest mode of the waves that double the cell, at q = (0, 0, 1/2), is 17 cm⁻¹, with 64% of its kinetic energy on U and 25% on O. Under 40 cm⁻¹ the fit can be off by tens of cm⁻¹, and can hide a weak instability. A mode can be low because its atoms are heavy, so these shares needn't show which atom is held most loosely.", "At 300 K its phonons are strongly damped. Heat then also shifts their frequencies, which is left out, and can change the value by a third or more. The widths and the four-phonon share may be too high, and the conductivity too low, since the crystal has stiff bonds, with phonons up to 3101 cm⁻¹, and where such bonds swing, as in a molecular ion, this method can overstate four-phonon scattering. Hydrogen's zero-point motion is large, and its effect on the force constants is left out. In our test, r²SCAN gave LiH 1.5 times its measured conductivity, and NaH 3 times a pressed pellet's.", "A separate calculation of its harmonic spectrum, by frozen waves, found no imaginary mode at its own wavevectors.", "The remaining notes are on the crystal's structure and ground state.", "The ground state's band edges weren't searched for again with spin–orbit coupling, so its gap with that may be too wide."]}, "run_times": {"this_property": ["Drawing of randomly displaced supercells: 8 s on 4 vCPUs (AMD EPYC).", "r²SCAN+rVV10 single point, 74 runs: from 9 s (168 atoms, 2 k-points) to 2.7 min (280 atoms, 6 k-points) on 16 vCPUs, summing to 51 min.", "r²SCAN DFPT permittivity and Born charges with their ground state (56 atoms, 24 k-points, 32-point k-mesh for the field's response in a reduced basis): 11 min on 16 vCPUs (Intel Xeon).", "phono3py and FourPhonon, phonon Boltzmann transport with three-phonon scattering and randomly sampled four-phonon processes, after a fit of force constants to given forces (56 atoms, 75 three-phonon q-points): 23 min on 32 vCPUs (AMD EPYC).", "Together these used 29 vCPU-hours."]}}